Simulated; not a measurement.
{"formula": "Ba2YAlSe5", "space_group": "P-1", "property": "band gap under pressure", "method": {"name": "r²SCAN+rVV10, from cells of slightly less and more volume with the shape and atoms relaxed, at 0 K", "program": "dft", "known_error": "In our tests of r²SCAN on nine mostly stiff crystals without moments, the gap's dE/d ln V was on average 1.0 eV from the measured one and its dE/dP 7 meV per GPa, though a soft crystal's error per GPa can be many times that."}, "notes": ["The remaining notes are on the crystal's structure and ground state.", "The gap in r²SCAN+rVV10 is typically 20 to 30% too narrow, by our tests."], "values": {"gap_slope_with_pressure_meV_per_GPa": -79.9, "gap_slope_with_log_volume_eV": 3.02, "least_direct_gap_slope_with_log_volume_eV": 2.55, "hydrostatic_bulk_modulus_GPa": 37.8}, "structure": {"cell": {"a": 7.293, "b": 8.683, "c": 9.424, "alpha": 103.57, "beta": 102.9, "gamma": 107.46}, "sites": [["Ba", "2i", 0.1308, 0.4759, 0.2893], ["Ba", "2i", 0.1627, 0.991, 0.2951], ["Y", "2i", 0.4977, 0.2295, 0.998], ["Al", "2i", 0.3044, 0.3717, 0.6899], ["Se", "2i", 0.008, 0.7582, 0.5057], ["Se", "2i", 0.2037, 0.9108, 0.9453], ["Se", "2i", 0.2117, 0.4076, 0.9252], ["Se", "2i", 0.4815, 0.6499, 0.6876], ["Se", "2i", 0.488, 0.1866, 0.6852]], "relaxed_in": "r²SCAN+rVV10", "starting_structure": "a guess, made by putting other elements into another crystal's structure, and relaxing or resizing it with learned potentials"}, "ground_state": {"method": "r²SCAN+rVV10", "program": "dft", "energy_above_hull_meV_per_atom": 0, "band_gap_eV": 2.07, "magnetic_order": "none"}, "notes_on_the_results": {"notes": ["With 2% less and more volume (steps of 0.02 in ln V), and the shape and atoms relaxed, the pressure changes by +0.80 and −0.71 GPa, which is a bulk modulus of 37.8 GPa. Each 1% of volume changes a by 0.36%, b by 0.26% and c by 0.36%, and the angles too.", "The r²SCAN+rVV10 gap changes by −62 meV when squeezed and by +58 meV when stretched, so dE/d ln V is 3.02 eV and dE/dP is −79.9 meV per GPa.", "The least direct gap changes by −53 meV when squeezed and by +49 meV when stretched, so its dE/d ln V is 2.55 eV and its dE/dP is −67.6 meV per GPa."]}, "run_times": {"this_property": ["r²SCAN+rVV10 relaxation in a fixed cell, 11 runs (18 atoms, 80 k-points): from 37 s (3 steps) to 77 s (5 steps) on 16 vCPUs (AMD EPYC), summing to 9.6 min.", "r²SCAN+rVV10 single point with band energies, 3 runs (18 atoms, bands at 66 k-points): from 19 s (24 k-points) to 20 s (18 k-points) on 16 vCPUs (AMD EPYC), summing to 59 s.", "Together these used 2.8 vCPU-hours."]}}